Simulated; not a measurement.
{"formula": "MnAuSb", "space_group": "F-43m", "property": "dilute substitutional solute", "of": {"solute": "Rh"}, "method": {"name": "r²SCAN supercell, relaxed in a fixed cell and corrected for its strain", "program": "dft", "known_error": "In pure non-magnetic metals, plain r²SCAN missed 22 measured heats of solution by 0.13 eV on average and up to 0.5, 32 changes of volume by 0.6 Å³ and up to 3.8, with transition metals' the worst, and 18 bindings with a vacancy by 0.07 eV and up to 0.2, and all three heats at saturation were 0.3 to 0.7 eV too high; no compound was checked; no magnet was checked in this functional."}, "notes": ["One atom of Rh took the place of one of Au or Mn or Sb in an antiferromagnetic supercell of 60 atoms that repeats every 12.0 Å, and the atoms were relaxed in the fixed cell. Each of three unlike sites was calculated.", "The values leave out spin–orbit coupling.", "The remaining notes are on the crystal's structure and ground state.", "r²SCAN can give a metal moments that are too large, or that the real one lacks, and can choose the wrong order.", "r²SCAN's large moments on Mn made several metals' volumes over 5% too large in our tests."], "caution": "Some of these results are doubtful; see the notes after them.", "values": {"replaces": "Au", "heat_of_solution_from_its_element_eV": -1.56, "chemical_potential_of_the_replaced_atom_for_that_heat_from_its_element_eV": -0.23, "heat_of_solution_at_saturation_eV": 0.21, "change_of_volume_Å3_per_solute_atom": -8.3}, "structure": {"cell": {"a": 6.415}, "sites": [["Mn", "4a", 0, 0, 0], ["Au", "4c", 0.25, 0.25, 0.25], ["Sb", "4b", 0.5, 0.5, 0.5]], "relaxed_in": "r²SCAN", "starting_structure": "a measured one from the Crystallography Open Database"}, "ground_state": {"method": "r²SCAN", "program": "dft", "energy_above_hull_meV_per_atom": 35, "magnetic_order": "antiferromagnetic"}, "notes_on_the_results": {"notes": ["Its heat of solution on Au is −1.56 eV, counted from fcc Rh (space group Fm-3m), so dissolving it gives off heat. By these energies the host lies above a mixture of other phases, and so can't grow in equilibrium. The conditions that those would set stand in for its growth, with a chemical potential, counted from the element at 0 K, of −0.23 eV for Au. The heat would be 0.25 eV on Mn and 1.15 eV on Sb. At saturation the heat on Au is 0.21 eV, with chemical potentials, counted from the elements at 0 K, of −1.77 eV for Rh and −0.23 eV for Au, in equilibrium with elemental Sb, solid Mn₂Au₃ from Alexandria, solid MnSb from the Materials Project and solid RhSb₃ from the Materials Project. That heat depends on how stable solid Mn₂Au₃ really is, for which only a predicted structure was used. The higher the heat at saturation, the less dissolves. The host lies 35 meV per atom above its competing phases of other formulas, and is taken as level with them for the chemical potentials, which is a convention: setting them by the host and some of those phases could move a heat by many times that much.", "With the Rh on Au, relaxing moves the nearest atoms: 4 Mn by 0.11 Å inwards; 4 Sb by 0.11 Å inwards. The Rh stays on the site, and as nearest neighbours has 4 Mn at 2.66 Å and 4 Sb at 2.67 Å. By the cell's stress and the host's bulk modulus, each atom of Rh would shrink the crystal by 8.3 Å³, or 38% of a mean atom's volume. The Rh has next to no moment.", "With the Rh on Mn or Sb, a check fails. It seems to shift the Fermi level of so small a supercell, which can make its energy far too high. That bears only on a much dearer site's figure.", "No site between the atoms was calculated. Each cell was relaxed again after the Rh had been pushed 0.3 Å off its place, so that no symmetry could hold it. That lowered the cell's energy by 0.70 eV for the lone Rh on Mn, and the results above are for that form. A lower form may still have been missed. Zero-point motion and the entropy of vibrations are left out.", "The remaining notes are on the crystal's structure and ground state.", "In its magnetic order, a distortion strains the crystal by up to 0.9%, which is averaged out in the structure that is given."]}, "run_times": {"this_property": ["Choice of a supercell: 2 s on 16 vCPUs (AMD EPYC).", "r²SCAN single point, 15 runs (spin-polarised): from 78 s (12 atoms, 480 k-points) to 7.6 min (60 atoms, 96 k-points) on 16 vCPUs (AMD EPYC), summing to 50 min.", "r²SCAN relaxation in a fixed cell, 10 runs (60 atoms, 3×3×3 k-mesh, spin-polarised): from 2.6 min (4 steps) to 15 min (13 steps) on 16 vCPUs, summing to 67 min.", "Together these used 31 vCPU-hours.", "Its runs, timed or not, include those on the perfect crystal, but not any shared ones behind its elements' energies and its competing phases."]}}